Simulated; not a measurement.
{"material": "amorphous Hf₅₀La₃₉Zr₁₁ oxynitride with 13% N", "nominal_atomic_percent": {"Hf": 18.55, "La": 14.47, "N": 8.18, "O": 54.72, "Zr": 4.08}, "how_its_cells_were_made": "The learned potential PET-MAD-S 1.6 cooled 6 melts of about 97 atoms (starting temperature 4300 to 4500 K) at 96 to 99 K/ps, with its pressure corrected to DFT's, to 45% of their starting temperature, and then to 300 K in a few ps. VASP, in r²SCAN+rVV10 without spin, then relaxed each glass's atoms and volume at 0 K. Springs kept the hot anions from pairing. So fast a quench leaves more disorder than a real glass has, and the composition may really crystallise or unmix.", "cell": "Number 6 of 6. One cell's values scatter about the glass's.", "atoms_in_the_cell": {"Hf": 18, "La": 14, "N": 8, "O": 53, "Zr": 4}, "structure": {"method": "A learned potential's quench, last relaxed in r²SCAN+rVV10 by our DFT code.", "cubic_cell_side_angstrom": 11.111, "positions_angstrom": {"Hf": [[3.92, 1.58, 8.89], [9.52, 1.76, 7.36], [7.31, 10.86, 1.63], [5.06, 9.26, 3.39], [10.62, 9.72, 7.1], [3.28, 5.38, 6.88], [1.15, 0.03, 9.35], [3.2, 6.63, 1.69], [5.74, 7.11, 8.19], [6.64, 1.66, 10.3], [10.57, 1.9, 1.42], [9.02, 4.59, 4.28], [1.88, 3.97, 10.26], [5.04, 5.02, 10.57], [10.26, 7.51, 9.91], [8.09, 1.27, 4.35], [7.66, 3.17, 1.75], [0.3, 5.17, 7.57]], "La": [[4.4, 9.41, 10.57], [6.31, 3.65, 6.75], [3.38, 1.38, 1.25], [8.76, 8.64, 3.94], [8.77, 4.29, 9.57], [1.71, 3.58, 3.62], [5.81, 5.64, 3.75], [6.67, 10.39, 7.08], [0.36, 0.14, 4.52], [10.56, 5.45, 1.44], [0.75, 7.18, 4.73], [0.8, 9.54, 1.31], [4.44, 1.36, 4.67], [7.28, 7.41, 0.81]], "N": [[8.82, 1.2, 2.3], [7.34, 3.12, 3.85], [7.56, 5.58, 5.29], [5.57, 7.09, 10.2], [0.29, 0.62, 7.31], [6.71, 3.79, 10.86], [7.28, 10.85, 10.68], [0.01, 9.37, 9.05]], "O": [[1.86, 1.97, 9.21], [9.92, 6.35, 8.28], [8.9, 10.74, 7.83], [3.91, 7.56, 3.42], [0.26, 5.11, 9.87], [1.42, 9.38, 6.13], [10.74, 0.45, 10.91], [0.16, 7.54, 0.49], [6.67, 1.26, 5.87], [8.67, 8.64, 10.03], [5.07, 5.75, 1.45], [4.73, 5.19, 8.34], [9.94, 8.08, 6.08], [0.94, 0.87, 2.39], [5.69, 9.44, 1.46], [2.28, 10.76, 10.97], [3.7, 2.26, 7.0], [6.29, 1.62, 1.32], [9.4, 3.35, 0.59], [2.98, 10.79, 8.31], [8.65, 9.34, 1.71], [1.22, 3.09, 0.83], [1.69, 5.85, 2.76], [2.0, 1.66, 5.1], [10.22, 5.3, 5.9], [10.54, 3.5, 3.01], [9.01, 6.23, 10.94], [1.58, 6.61, 6.96], [5.89, 1.74, 8.42], [4.08, 7.29, 6.83], [9.97, 6.42, 3.54], [4.43, 4.66, 5.44], [7.27, 5.75, 8.13], [8.37, 3.4, 7.38], [7.17, 8.13, 6.93], [10.91, 3.18, 7.83], [3.9, 3.17, 10.23], [8.05, 5.14, 2.34], [9.65, 2.11, 5.34], [2.17, 4.29, 8.23], [4.55, 9.97, 5.53], [6.73, 10.7, 3.68], [3.86, 10.92, 2.99], [2.85, 8.35, 0.92], [2.95, 5.44, 11.09], [9.24, 10.61, 5.21], [8.62, 1.69, 9.38], [5.02, 9.17, 8.26], [1.6, 4.24, 5.88], [6.6, 7.87, 3.41], [3.76, 2.78, 3.0], [0.19, 9.12, 3.5], [4.74, 0.65, 10.47]], "Zr": [[1.61, 2.4, 6.99], [3.34, 9.21, 6.89], [9.09, 10.67, 9.91], [8.52, 6.58, 6.73]]}}, "density": {"method": "The volume that VASP's r²SCAN+rVV10 gave after the learned potential's quench.", "known_error": "It was 4% from the measured density (root mean square) in 45 oxide glasses and dense films.", "g_per_cm3": 7.85}, "thermal_conductivity": {"method": "Calculated by the harmonic theory of Allen and Feldman, in r²SCAN+rVV10 without spin, by our plane-wave PAW DFT code. That relaxed the cell's atoms again at its volume, to 0.003 eV/Å, and found its force constants by perturbation theory, at 500 eV and Γ. They were interpolated to 4×4×4 wavevectors, with the long-ranged forces of the Born charges. A mode's diffusivity sums its couplings to the others by the heat flux, and we gave that sum's delta function a Gaussian's standard deviation of 1 meV, which is four spacings of the lower half of the modes. The modes have Bose–Einstein statistics, and the structure is frozen at every temperature. Anharmonicity, the long free paths of sound waves, any electrons' heat and a film's interfaces are left out.", "known_error": "It usually reads low, and it failed its check on films. For about 55 bulk oxide glasses at room temperature, it gave a median 0.8 of the measured value, and 0.65 to 1.1 for eight in ten. About a quarter of those were measured as diffusivities, which we multiplied by our own heat capacities. For 19 oxide and nitride films the median was 0.8 too, but that range was 0.5 to 1.6, and it predicted the changes between one laboratory's films no better than assuming none. In–Zn and In–Ga–Zn oxides read 0.45 to 0.75, and no oxide of Hf or Zr could be checked. Other temperatures are nearly unchecked, and the cold values can be much lower still, as Si₃N₄'s was at 100 K.", "cautions": ["Some of these results are doubtful; see the notes after them."], "at_300_k_w_per_m_k": 0.771, "along_x_y_and_z_at_300_k_w_per_m_k": [0.734, 0.803, 0.777], "by_temperature_w_per_m_k": {"100 K": 0.402, "150 K": 0.545, "200 K": 0.649, "250 K": 0.721, "300 K": 0.771, "400 K": 0.832, "500 K": 0.865, "600 K": 0.884}, "notes_on_the_results": {"cautions": ["In this cell, the Bragg reflections are near or over our limit for a glass, so there may be some crystalline order."]}}, "dielectric_response": {"method": "Perturbation theory in r²SCAN+rVV10 by our DFT code, on a shifted 2×2×2 mesh, with the ions' part from the harmonic modes at Γ. One soft mode can dominate that part in a cell.", "known_error": "These weren't themselves checked against measurements. In 356 oxide cells both constants were a median 2% above those of a method in VASP, whose static constant erred by about 25% against measured oxides. That one was 1.6 to 1.8 times too high for five of nine films with much La or Zr, and only 0.4 to 0.6 of the four highest measured constants, those of Nb₂O₅, SrTa₂O₆, LaLuO₃ and a bismuth borate.", "electronic_dielectric_constant": 4.75, "static_dielectric_constant": 23.2, "mean_born_charges_e": {"Hf": 4.79, "La": 4.25, "N": -3.18, "O": -2.63, "Zr": 4.79}}, "run_times": ["r²SCAN+rVV10 relaxation, perturbation theory with a field and Allen–Feldman sums in our DFT code (97 atoms): 841 s on 16 vCPUs (AMD EPYC)."]}